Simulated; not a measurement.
{"material": "NiAs on GaAs(001)", "family": "semiconductors under one contact", "design": {"semiconductor": "GaAs", "face": "(001)", "contact": "NiAs"}, "name": "NiAs on GaAs(001)", "semiconductor": "GaAs", "semiconductor_face": "(001)", "contact": "NiAs", "contact_structure": "NiAs type", "contact_space_group": "P6_3/mmc", "spin": "none, so any magnetic order is left out", "terminating_element": null, "segregated_element": null, "method": "Periodic cells of alternating semiconductor and contact, each with two interfaces and its own orientation of the contact, which takes the strain. The learned potential PET-MAD chose each cell's endings and arrangement. Our DFT code then relaxed all but the semiconductor's middle in r²SCAN (PAW, 480 eV). A barrier joins r²SCAN's Fermi level to the bulk's HSE06 band edges through the electrostatic potential in that middle, with spin–orbit coupling in the valence edge. It and the interface energy are means of the cell's two interfaces. The interface energy is against the bulk semiconductor and the strained contact, whose strain energy is the learned potential's, at the chemical potentials given, which are in the middle of any range that is left free, and against the pure element for any added atoms. That with no reservoir has each cell at the potentials that favour it least, of those that the two crystals allow. A relaxation has settled once its forces are under 0.12 eV/Å and the next step promises under 0.03 eV, or once they are under 0.35 eV/Å and two steps have gained under 0.03 eV.", "check_against_measurements": {"summary": "The calculated electron barriers were compared with 84 published values, for cleanly laid metals and a few silicides on 16 semiconductors, and their difference between two semiconductors under one contact was 0.42 eV off (root mean square), or 0.38 eV without two partly finished cases. Diamond, SiC, GaN and ZnO were then set aside, as their barriers had been 0.6 to 1.2 eV off in separate checks of changing the contact, and on the other eleven it was 0.30 eV off, against 0.58 eV for predicting none, with barriers that were 0.16 eV too low on average, and nearly 0.4 eV on ZnS, ZnTe and CdTe. The difference between two contacts on one III–V crystal was worse than predicting none, and so was that between two nitrides or other such compounds on Si or Ge. On Ge, counting a later comparison, six of the seven contacts that were calculated under 0.35 eV measure 0.49 to 0.60. The ordered alloys, InAs, GaSb, AlSb, AlP, BP, BAs, BeTe, CdSe, the polar faces of CdS, compound contacts on any of these but Si and Ge, hole barriers, interface energies and the effect of changing the face are unchecked.", "properties": {"electron barrier": {"bar": "missed, with an error in a change of 0.42 eV, against a bar of 0.40 and 1.50 for predicting no change, once two partly finished cases are counted", "least_change_taken_as_resolved": "0.45 eV"}}, "failed": {"a barrier's change between two contacts on one III–V crystal": "an error in a change of 0.22 eV, against a bar of 0.40 and 0.17 for predicting no change", "a barrier's change between two nitrides or other such compounds on Si or Ge": "an error in a change of 0.36 eV, against a bar of 0.40 and 0.26 for predicting no change"}}, "notes": ["with one cell, the barrier is that of the arrangement found, and another search could give a different one", "arsenic's chemical potential is against its layers as r²SCAN relaxed them, which lie much further apart than in grey arsenic", "every interface is clean and at 0 K; the search lets the outer 3 to 4 Å of each crystal mix, which for a reactive metal can take up most or all of the contact, as that may be only 11 Å thick", "the search is short and can miss the lowest arrangement, and the barriers have no image lowering or band bending", "the k-mesh is shifted to leave out the zone's centre, so states at a band's very edge aren't sampled; a negative barrier means that the Fermi level lies in the band, and its size is rough", "VASP supplied the band edges' small steps from the k-mesh to the true extrema, and the spin–orbit shift"], "electron_barrier_eV": 0.68, "hole_barrier_eV": 0.55, "hse06_band_gap_eV": 1.23, "interface_energy_J_per_m2": 0.97, "interface_energy_with_no_reservoir_J_per_m2": 1.0, "values_are": "means over the cells", "cells_without_a_result": 0, "barrier_standard_error_eV": 0.14, "barrier_standard_error_is": "from the 0.14 eV by which such a contact's cells usually scatter", "chemical_potentials_against_the_elements_eV": {"Ga": -0.61, "As": -0.29, "Ni": -0.29}, "cells": [{"contact_face": "(10-11)", "contact_strains_percent": [5.0, -4.0], "area_angstrom2": 64.3, "formula": "As64Ga32Ni33", "electron_barrier_eV": 0.68, "hole_barrier_eV": 0.55, "interface_energy_J_per_m2": 0.97, "k_mesh": [4, 4, 1], "largest_force_eV_per_angstrom": 0.062, "relaxation_settled": true, "thickest_mixed_layer_angstrom": 0.0, "contact_atoms": 69, "contact_atoms_over_3.6_angstrom_from_the_semiconductors": 51, "structure_from_the_learned_potential": {"lattice_angstrom": [[8.019, 0.0, 0.0], [0.0, 8.019, 0.0], [-0.312, 2.389, 37.129]], "species": ["As", "As", "As", "Ni", "Ni", "Ni", "As", "As", "As", "Ni", "Ni", "Ni", "As", "Ni", "As", "As", "Ni", "As", "Ni", "As", "As", "Ga", "Ga", "Ga", "Ga", "As", "As", "As", "As", "Ga", "Ga", "Ga", "Ga", "As", "As", "As", "As", "Ga", "Ga", "Ga", "Ga", "As", "As", "As", "As", "Ga", "Ga", "Ga", "Ga", "As", "As", "As", "As", "Ga", "Ga", "Ga", "Ga", "As", "As", "As", "As", "Ga", "Ga", "Ga", "Ga", "As", "As", "As", "As", "Ga", "Ga", "Ga", "Ga", "As", "As", "As", "As", "Ga", "Ga", "Ga", "Ga", "As", "As", "Ni", "As", "As", "Ni", "As", "Ni", "As", "Ni", "Ni", "Ni", "As", "As", "As", "Ni", "Ni", "Ni", "As", "As", "As", "Ni", "Ni", "Ni", "As", "As", "As", "Ni", "Ni", "Ni", "As", "As", "As", "Ni", "Ni", "Ni", "As", "As", "As", "Ni", "Ni", "Ni", "As", "As", "As", "Ni", "Ni", "Ni"], "cartesian_positions_angstrom": [[7.356, 2.933, -14.856], [1.94, 0.169, -14.76], [4.586, 5.478, -14.725], [4.443, 7.909, -14.653], [6.981, 5.376, -14.591], [1.754, 2.614, -14.546], [6.857, 7.766, -14.544], [1.455, 5.067, -14.469], [4.109, 2.298, -14.288], [2.917, 6.57, -13.288], [0.254, 1.176, -13.304], [5.706, 3.714, -13.281], [4.425, 0.081, -12.259], [6.723, 7.592, -12.198], [7.172, 5.264, -12.145], [1.59, 2.694, -12.044], [1.439, 5.024, -12.079], [6.542, 1.992, -11.862], [4.049, 2.407, -11.841], [1.065, 7.369, -11.821], [3.824, 4.877, -11.712], [5.627, 6.11, -10.243], [2.656, 1.995, -9.872], [2.109, 5.821, -9.873], [5.415, 2.139, -9.699], [2.111, 7.96, -8.588], [5.937, 8.021, -8.603], [5.981, 4.182, -8.539], [2.035, 3.896, -8.405], [0.0, -0.008, -7.214], [7.978, 3.988, -7.092], [4.034, 7.994, -7.049], [4.048, 4.059, -7.029], [4.009, 6.029, -5.619], [4.02, 2.008, -5.669], [8.023, 6.028, -5.714], [8.006, 1.965, -5.709], [6.015, 2.005, -4.253], [6.015, 6.015, -4.253], [2.005, 2.005, -4.253], [2.005, 6.015, -4.253], [6.015, 4.01, -2.835], [6.015, 0.0, -2.835], [2.005, 4.01, -2.835], [2.005, 0.0, -2.835], [0.0, 0.0, -1.418], [0.0, 4.01, -1.418], [4.01, 0.0, -1.418], [4.01, 4.01, -1.418], [0.0, 2.005, 0.0], [0.0, 6.015, 0.0], [4.01, 2.005, 0.0], [4.01, 6.015, 0.0], [2.005, 6.015, 1.418], [2.005, 2.005, 1.418], [6.015, 6.015, 1.418], [6.015, 2.005, 1.418], [2.005, 0.0, 2.835], [2.005, 4.01, 2.835], [6.015, 0.0, 2.835], [6.015, 4.01, 2.835], [4.01, 4.01, 4.253], [4.01, 0.0, 4.253], [8.019, 4.01, 4.253], [8.019, 0.0, 4.253], [3.991, 6.014, 5.618], [3.994, 2.001, 5.713], [8.012, 6.004, 5.67], [8.052, 2.018, 5.71], [5.96, 5.982, 7.028], [2.027, 5.997, 7.052], [6.03, 2.048, 7.093], [2.008, 2.007, 7.214], [6.114, 7.992, 8.409], [5.837, 4.046, 8.534], [1.996, 4.09, 8.602], [2.048, 7.919, 8.591], [7.874, 4.613, 9.702], [4.188, 7.913, 9.874], [8.013, 7.373, 9.874], [3.907, 4.396, 10.238], [5.128, 6.199, 11.719], [2.634, 0.942, 11.824], [7.6, 5.978, 11.84], [8.017, 3.483, 11.862], [7.308, 0.41, 12.05], [4.98, 0.566, 12.077], [4.739, 2.854, 12.138], [2.412, 3.302, 12.217], [1.908, 5.6, 12.262], [6.291, 4.319, 13.274], [3.429, 7.116, 13.295], [0.804, 1.748, 13.307], [7.707, 5.919, 14.285], [4.938, 0.552, 14.472], [2.223, 3.164, 14.559], [7.39, 0.255, 14.559], [4.623, 3.047, 14.581], [2.094, 5.577, 14.653], [4.518, 5.436, 14.734], [1.809, 0.064, 14.769], [7.076, 2.672, 14.844], [5.938, 6.888, 15.932], [0.519, 4.246, 15.928], [3.32, 1.517, 15.997], [2.079, 5.681, 17.064], [4.782, 3.066, 17.03], [7.409, 0.322, 17.049], [4.507, 5.45, 17.264], [7.182, 2.736, 17.25], [1.795, 0.08, 17.219], [4.222, 7.832, 17.457], [6.918, 5.194, 17.427], [1.562, 2.505, 17.454], [0.411, 6.661, 18.595], [3.047, 3.994, 18.554], [5.69, 1.33, 18.554], [4.512, 5.471, 19.719], [7.203, 2.796, 19.688], [1.9, 0.166, 19.657], [6.95, 5.216, 19.851], [1.62, 2.578, 19.918], [4.289, 7.888, 19.909], [6.673, 7.626, 20.074], [1.351, 4.962, 20.109], [4.035, 2.303, 20.067], [2.808, 6.458, 21.192], [5.489, 3.841, 21.211], [0.184, 1.052, 21.136]]}, "structure_relaxed_in_r2scan": {"lattice_angstrom": [[8.019, 0.0, 0.0], [0.0, 8.019, 0.0], [-0.373, 2.298, 37.166]], "species": ["As", "As", "As", "Ni", "Ni", "Ni", "As", "As", "As", "Ni", "Ni", "Ni", "As", "Ni", "As", "As", "Ni", "As", "Ni", "As", "As", "Ga", "Ga", "Ga", "Ga", "As", "As", "As", "As", "Ga", "Ga", "Ga", "Ga", "As", "As", "As", "As", "Ga", "Ga", "Ga", "Ga", "As", "As", "As", "As", "Ga", "Ga", "Ga", "Ga", "As", "As", "As", "As", "Ga", "Ga", "Ga", "Ga", "As", "As", "As", "As", "Ga", "Ga", "Ga", "Ga", "As", "As", "As", "As", "Ga", "Ga", "Ga", "Ga", "As", "As", "As", "As", "Ga", "Ga", "Ga", "Ga", "As", "As", "Ni", "As", "As", "Ni", "As", "Ni", "As", "Ni", "Ni", "Ni", "As", "As", "As", "Ni", "Ni", "Ni", "As", "As", "As", "Ni", "Ni", "Ni", "As", "As", "As", "Ni", "Ni", "Ni", "As", "As", "As", "Ni", "Ni", "Ni", "As", "As", "As", "Ni", "Ni", "Ni", "As", "As", "As", "Ni", "Ni", "Ni"], "cartesian_positions_angstrom": [[7.385, 3.01, -14.872], [1.956, 0.21, -14.776], [4.617, 5.55, -14.749], [4.443, 7.98, -14.655], [6.992, 5.433, -14.56], [1.778, 2.644, -14.542], [6.871, 7.821, -14.601], [1.468, 5.105, -14.478], [4.123, 2.364, -14.313], [2.912, 6.617, -13.284], [0.266, 1.205, -13.336], [5.733, 3.716, -13.266], [4.409, 0.1, -12.239], [6.702, 7.591, -12.31], [7.166, 5.278, -12.087], [1.574, 2.714, -12.03], [1.442, 5.054, -12.083], [6.542, 1.979, -11.875], [4.022, 2.441, -11.868], [1.04, 7.42, -11.863], [3.835, 4.92, -11.727], [5.651, 6.068, -10.21], [2.668, 1.993, -9.88], [2.106, 5.764, -9.876], [5.392, 2.111, -9.716], [2.103, 7.937, -8.615], [5.933, 7.992, -8.594], [5.969, 4.15, -8.528], [2.022, 3.867, -8.382], [0.006, -0.022, -7.224], [7.965, 3.973, -7.086], [4.02, 7.974, -7.059], [4.039, 4.036, -7.018], [4.007, 6.016, -5.617], [4.019, 1.989, -5.663], [8.022, 6.02, -5.714], [8.005, 1.952, -5.705], [6.015, 2.005, -4.253], [6.015, 6.015, -4.253], [2.005, 2.005, -4.253], [2.005, 6.015, -4.253], [6.015, 4.01, -2.835], [6.015, 0.0, -2.835], [2.005, 4.01, -2.835], [2.005, 0.0, -2.835], [0.0, 0.0, -1.418], [0.0, 4.01, -1.418], [4.01, 0.0, -1.418], [4.01, 4.01, -1.418], [0.0, 2.005, 0.0], [0.0, 6.015, 0.0], [4.01, 2.005, 0.0], [4.01, 6.015, 0.0], [2.005, 6.015, 1.418], [2.005, 2.005, 1.418], [6.015, 6.015, 1.418], [6.015, 2.005, 1.418], [2.005, 0.0, 2.835], [2.005, 4.01, 2.835], [6.015, 0.0, 2.835], [6.015, 4.01, 2.835], [4.01, 4.01, 4.253], [4.01, 0.0, 4.253], [8.019, 4.01, 4.253], [8.019, 0.0, 4.253], [4.008, 6.018, 5.613], [4.005, 2.004, 5.714], [8.038, 6.006, 5.661], [8.073, 2.021, 5.706], [5.988, 5.99, 7.012], [2.054, 6.008, 7.056], [6.052, 2.066, 7.086], [2.03, 2.005, 7.223], [6.156, 8.007, 8.372], [5.877, 4.066, 8.526], [2.037, 4.098, 8.59], [2.091, 7.925, 8.609], [7.918, 4.651, 9.706], [4.263, 7.934, 9.868], [8.032, 7.372, 9.868], [3.959, 4.38, 10.209], [5.113, 6.199, 11.727], [2.599, 0.976, 11.861], [7.589, 6.017, 11.86], [8.054, 3.497, 11.858], [7.316, 0.44, 12.015], [4.974, 0.571, 12.063], [4.74, 2.866, 12.081], [2.43, 3.337, 12.327], [1.912, 5.631, 12.222], [6.315, 4.297, 13.249], [3.413, 7.131, 13.281], [0.794, 1.754, 13.33], [7.682, 5.913, 14.29], [4.943, 0.568, 14.458], [2.19, 3.152, 14.615], [7.401, 0.233, 14.547], [4.59, 3.066, 14.541], [2.074, 5.575, 14.631], [4.486, 5.433, 14.741], [1.798, 0.061, 14.779], [7.044, 2.656, 14.842], [5.904, 6.896, 15.898], [0.496, 4.247, 15.923], [3.304, 1.522, 15.992], [2.052, 5.675, 17.068], [4.756, 3.068, 17.042], [7.379, 0.295, 17.08], [4.49, 5.462, 17.293], [7.157, 2.741, 17.26], [1.776, 0.079, 17.224], [4.225, 7.85, 17.444], [6.903, 5.213, 17.412], [1.524, 2.497, 17.474], [0.381, 6.656, 18.596], [3.008, 3.98, 18.548], [5.684, 1.317, 18.59], [4.453, 5.432, 19.754], [7.189, 2.794, 19.69], [1.858, 0.135, 19.695], [6.888, 5.21, 19.836], [1.605, 2.549, 19.947], [4.244, 7.864, 19.917], [6.632, 7.609, 20.088], [1.33, 4.949, 20.107], [4.025, 2.305, 20.066], [2.777, 6.427, 21.25], [5.451, 3.835, 21.253], [0.134, 1.02, 21.16]]}}], "notes_on_the_results": {"notes": ["the calculated gap is 0.2 to 0.4 eV narrower than the measured one"]}, "run_times": ["structure search with the learned potential PET-MAD (129 atoms): 858 s on 16 vCPUs (AMD EPYC).", "r²SCAN relaxation in our DFT code (129 atoms): 139 s on 16 vCPUs (AMD EPYC).", "r²SCAN single point in our DFT code (129 atoms): 1,086 s on 16 vCPUs (AMD EPYC)."]}